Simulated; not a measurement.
{"formula": "RbSn", "space_group": "I4_1/acd", "property": "spin–orbit splittings at the band edges", "method": {"name": "r²SCAN with spin–orbit coupling", "program": "dft", "known_error": "In our tests on 11 semiconductors with no atom heavier than tellurium, r²SCAN's split-off energies were typically 5% under the measured ones (in Carrier and Wei, arXiv:cond-mat/0403409), while its gaps are usually too narrow, and its spin splittings have had only one test against measurement (Sakano et al., arXiv:1205.3005)."}, "notes": ["The bands, and so the gap, were made self-consistent with spin–orbit coupling, with no atom moved.", "The crystal has an inversion, which with time reversal keeps every level twofold, so no band's spins are split.", "Coordinates of k are in the reciprocal axes of the conventional cell.", "The remaining notes are on the crystal's structure and ground state.", "The gap in r²SCAN is typically 20 to 30% too narrow, by our tests."], "structure": {"origin_choice": 2, "cell": {"a": 11.83, "c": 19.377}, "sites": [["Rb", "16e", 0.14, 0, 0.25], ["Rb", "16f", 0.1214, 0.3714, 0.125], ["Sn", "32g", 0.064, 0.1423, 0.4289]], "relaxed_in": "r²SCAN", "starting_structure": "a measured one from the Crystallography Open Database"}, "values": {"r²SCAN_gap_without_the_coupling_eV": 1.11, "r²SCAN_gap_with_the_coupling_eV": 1.09, "valence_top_at": "Γ", "conduction_bottom_at": "zone-boundary point k = (0, 0, 1)", "valence_spin_splitting_meV": 0, "valence_spin_splitting_coefficient_α_eV_Å": 0, "conduction_spin_splitting_meV": 0, "conduction_spin_splitting_coefficient_α_eV_Å": 0}, "ground_state": {"method": "r²SCAN", "program": "dft", "energy_above_hull_meV_per_atom": 0, "magnetic_order": "none"}, "notes_on_the_results": {"notes": ["Without the coupling, neither edge is a threefold level that lies clear of the other bands, so no split-off energy is given."]}, "run_times": {"this_property": ["r²SCAN+SOC single point with band energies (32 atoms, 2×2×2 k-mesh, with a search for the band edges over many further k-points): 46 s on 16 vCPUs (AMD EPYC)."]}}